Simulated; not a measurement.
{"formula": "MgCdGe2P4", "space_group": "I-4", "property": "Seebeck coefficient against doping and temperature", "of": {"carriers": "electrons"}, "method": {"name": "Boltzmann equation at a constant relaxation time, on HSE06's bands with spin–orbit coupling, as our own script fitted them to its levels and r²SCAN's", "program": "The DFT code and BoltzTraP2 26.3.1"}, "notes": ["BoltzTraP2 interpolated the bands from 481 k-points that symmetry leaves distinct, and misses further points near the edges by about 2 meV.", "Each mass is that of one parabolic band with as many electrons and the same conductivity or Seebeck coefficient.", "The values without an axis are for grains of all orientations side by side.", "While one sign of carrier conducts, the coefficient depends on how the relaxation time changes with energy, and not on its length. The second set of values has scattering in proportion to the density of states, which in doped crystals missed measurements by more, nearly always falling short, and sometimes had the wrong sign.", "Doping only moves the Fermi level in the static crystal's bands, which is crude at 10²¹ per cm³. Phonon drag and polarons are left out, and whether the crystal can be so doped or so heated isn't calculated.", "The remaining notes are on the crystal's structure and ground state.", "The gap in r²SCAN is typically 20 to 30% too narrow, by our tests."], "caution": "Some of these results are doubtful; see the notes after them.", "values": {"net_doping_per_cm3": [1e+18, 1e+19, 1e+20, 1e+21], "seebeck_coefficient_microvolt_per_K": {"300 K": [-501, -312, -149, -57], "600 K": [-628, -431, -244, -105], "900 K": [-699, -501, -308, -142]}, "seebeck_coefficient_with_scattering_by_density_of_states_microvolt_per_K": {"300 K": [-342, -172, -77, -19], "600 K": [-505, -312, -146, -37], "900 K": [-588, -392, -206, -62]}, "seebeck_coefficient_by_axis_microvolt_per_K": {"a": {"300 K": [-500, -311, -146, -58], "600 K": [-626, -429, -243, -106], "900 K": [-699, -501, -308, -144]}, "c": {"300 K": [-504, -316, -154, -56], "600 K": [-632, -435, -248, -102], "900 K": [-699, -501, -307, -137]}}, "conductivity_over_relaxation_time_1e18_per_ohm_m_s": {"300 K": [0.083, 0.82, 7.8, 60], "600 K": [0.071, 0.71, 6.9, 56], "900 K": [0.061, 0.61, 6.0, 50]}, "conductivity_over_relaxation_time_by_axis_1e18_per_ohm_m_s": {"a": {"300 K": [0.086, 0.84, 7.9, 59], "600 K": [0.072, 0.72, 6.9, 56], "900 K": [0.061, 0.61, 6.0, 51]}, "c": {"300 K": [0.079, 0.78, 7.5, 61], "600 K": [0.07, 0.7, 6.8, 57], "900 K": [0.06, 0.6, 5.9, 50]}}, "fermi_level_above_the_conduction_band_bottom_eV": {"300 K": [-0.06, 0.0, 0.08, 0.25], "600 K": [-0.22, -0.1, 0.04, 0.23], "900 K": [-0.4, -0.22, -0.03, 0.2]}, "conductivity_mass_in_electron_masses": {"300 K": [0.34, 0.34, 0.36, 0.47], "600 K": [0.39, 0.4, 0.41, 0.5], "900 K": [0.46, 0.46, 0.47, 0.56]}, "seebeck_mass_in_electron_masses": {"300 K": [1.1, 1.1, 1.3, 1.9], "600 K": [1.4, 1.4, 1.5, 1.9], "900 K": [1.6, 1.6, 1.7, 1.9]}, "highest_power_factor_over_relaxation_time_1e10_W_per_m_K2_s": {"300 K": 20, "600 K": 62, "900 K": 100}, "doping_at_that_power_factor_per_cm3": {"300 K": 9e+20, "600 K": 9e+20, "900 K": 9e+20}, "seebeck_coefficient_at_that_power_factor_microvolt_per_K": {"300 K": -61, "600 K": -112, "900 K": -147}, "with_a_coefficient_of_at_least_100_microvolt_per_K": {"highest_power_factor_over_relaxation_time_1e10_W_per_m_K2_s": {"300 K": 18}, "doping_at_that_power_factor_per_cm3": {"300 K": 2e+20}, "seebeck_coefficient_at_that_power_factor_microvolt_per_K": {"300 K": -121}}, "gap_of_these_bands_eV": 2.14}, "structure": {"cell": {"a": 5.76, "c": 10.725}, "sites": [["Mg", "2a", 0, 0, 0], ["Cd", "2c", 0, 0.5, 0.25], ["Ge", "2b", 0, 0, 0.5], ["Ge", "2d", 0, 0.5, 0.75], ["P", "8g", 0.218, 0.2529, 0.6233]], "relaxed_in": "r²SCAN", "starting_structure": "a calculated one from the Open Quantum Materials Database"}, "ground_state": {"method": "r²SCAN", "program": "dft", "energy_above_hull_meV_per_atom": 0, "magnetic_order": "none"}, "notes_on_the_results": {"notes": ["The bands are r²SCAN's, corrected by a fit to HSE06's own levels at 71 k-points. Near the edges the fit misses a point that is left out of it by about 15 meV, on average.", "The bands have a gap of 2.14 eV, against a gap of 1.75 eV in r²SCAN with spin–orbit coupling.", "Within 0.3 eV of their bottom, the conduction bands have minima at a point near k = (0, 0, 0.08) (2 valleys), at a point near k = (0.17, 0, 1) (4 valleys, 0.04 eV higher), at the zone-boundary point k = (0.5, 0.5, 0) (2 valleys, 0.07 eV higher) and at the zone-boundary point k = (0.5, 0.5, 0) (2 valleys, 0.18 eV higher). Here k is in the reciprocal axes of the conventional cell. Valleys with a barrier of under 15 meV between them count as one.", "The highest power factor is sought among the dopings of 10¹⁷ to 10²¹ per cm³ that give the coefficient the carriers' own sign, and leave the Fermi level within 0.5 eV of the gap. At 300 K its coefficient is under 100 μV/K in size, so the carriers' own conduction of heat would leave a poor thermoelectric."], "on_the_method": {"known_error": "In our only tests with gaps over 1 eV in r²SCAN, on three oxides and TiCoSb, whose gaps reach 2.2 eV, it fell short of all 14 measured coefficients, typically by a third."}}, "run_times": {"this_property": ["r²SCAN+SOC single point with band energies, 7 runs (8 atoms, 4×4×4 k-mesh): from 11 s (bands at 33 k-points) to 49 s (bands at 130 k-points) on 16 vCPUs (AMD EPYC), summing to 2.7 min.", "r²SCAN+SOC single point with band energies, 2 runs (8 atoms, 4×4×4 k-mesh): 20 s (bands at 4 k-points) and 23 s (bands at 6 k-points) on 4 vCPUs (AMD EPYC).", "Gaussian-process model of a hybrid's correction to the bands, 4 runs: 2 to 5 s each on 4 vCPUs (AMD EPYC), summing to 15 s.", "HSE06+SOC single point with band energies, 3 runs (8 atoms, 3×3×3 k-mesh, light settings): from 89 s (bands at 20 k-points) to 2.5 min (bands at 25 k-points) on 16 vCPUs (AMD EPYC), summing to 6.4 min.", "BoltzTraP2, band interpolation and Boltzmann transport (8 atoms, 18 bands, 481 irreducible k-points): 26 s on 4 vCPUs (AMD EPYC).", "BoltzTraP2, band interpolation and search for valleys (8 atoms, 18 bands, 481 irreducible k-points): 20 s on 4 vCPUs (AMD EPYC).", "Together these used 2.6 vCPU-hours."]}}